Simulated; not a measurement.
{"material": "amorphous Si₆₈Ca₃₂ oxynitride with 58% N", "nominal_atomic_percent": {"Ca": 13.9, "N": 32.81, "O": 23.76, "Si": 29.54}, "how_its_cells_were_made": "The learned potential PET-MAD-S 1.6 cooled 6 melts of about 99 atoms (starting temperature 3900 to 4400 K) at 85 to 96 K/ps, with its pressure corrected to DFT's, to 45% of their starting temperature, and then to 300 K in a few ps. VASP, in r²SCAN+rVV10 without spin, then relaxed each glass's atoms and volume at 0 K. Springs kept the hot anions from pairing. So fast a quench leaves more disorder than a real glass has, and the composition may really crystallise or unmix.", "cells": 6, "density": {"method": "The volume that VASP's r²SCAN+rVV10 gave after the learned potential's quench.", "known_error": "It was 4% from the measured density (root mean square) in 45 oxide glasses and dense films.", "g_per_cm3": 2.94}, "thermal_conductivity": {"method": "Calculated by the harmonic theory of Allen and Feldman, in r²SCAN+rVV10 without spin, by our plane-wave PAW DFT code. That relaxed each cell's atoms again at its volume, to 0.003 eV/Å, and found its force constants by perturbation theory, at 500 eV and Γ. They were interpolated to 4×4×4 wavevectors, with the long-ranged forces of the Born charges. A mode's diffusivity sums its couplings to the others by the heat flux, and we gave that sum's delta function a Gaussian's standard deviation of 1.4 to 1.5 meV, which is four spacings of the lower half of the modes. The modes have Bose–Einstein statistics, and the structure is frozen at every temperature. Anharmonicity, the long free paths of sound waves, any electrons' heat and a film's interfaces are left out.", "known_error": "It usually reads low, and it failed its check on films. For about 55 bulk oxide glasses at room temperature, it gave a median 0.8 of the measured value, and 0.65 to 1.1 for eight in ten. About a quarter of those were measured as diffusivities, which we multiplied by our own heat capacities. For 19 oxide and nitride films the median was 0.8 too, but that range was 0.5 to 1.6, and it predicted the changes between one laboratory's films no better than assuming none. In–Zn and In–Ga–Zn oxides read 0.45 to 0.75, and no oxide of Hf or Zr could be checked. Other temperatures are nearly unchecked, and the cold values can be much lower still, as Si₃N₄'s was at 100 K.", "numerical_tests": "In tests on three to fourteen oxide cells each, other k-points, a higher cutoff or HSE06 moved the value at 300 K by under 2%. Twice the atoms moved Al₂O₃'s by 2%, and SiO₂'s by −1 ± 8%. VASP's force constants, with our own sum, agreed within 3% in two cells.", "at_300_k_w_per_m_k": 0.994, "its_standard_error_over_the_cells": 0.02, "by_cell_at_300_k_w_per_m_k": {"1": 0.956, "2": 0.997, "3": 0.99, "4": 0.948, "5": 1.06, "6": 1.01}, "thermal_diffusivity_at_300_k_mm2_per_s": 0.48, "by_temperature_w_per_m_k": {"100 K": 0.447, "150 K": 0.657, "200 K": 0.807, "250 K": 0.914, "300 K": 0.994, "400 K": 1.1, "500 K": 1.16, "600 K": 1.2}}, "minimum_thermal_conductivity": {"method": "Cahill and Pohl's formula, for comparison, with the speeds of sound from Voigt's averages of VASP's r²SCAN+rVV10 elastic constants. For those a learned potential proposed how the ions follow a strain.", "known_error": "For about 75 oxides and nitrides, the value at 300 K was a median 1.0 times the measured one, and 0.7 to 1.6 for eight in ten. Such cells' Young's moduli average about a fifth under the measured ones, so the speeds are probably a tenth low.", "longitudinal_and_transverse_speeds_km_per_s": [7.6, 4.27], "at_300_k_w_per_m_k": 1.3, "at_high_temperature_w_per_m_k": 1.7}, "thermodynamics": {"method": "Our harmonic sums over the same r²SCAN+rVV10 modes of our DFT code, at constant volume.", "known_error": "They weren't checked against measurements. They leave out anharmonicity, expansion, the glass transition and the configurational entropy.", "heat_capacity_j_per_g_k": {"100 K": 0.235, "150 K": 0.385, "200 K": 0.512, "250 K": 0.617, "300 K": 0.703, "400 K": 0.828, "500 K": 0.909, "600 K": 0.963}, "vibrational_entropy_at_300_k_j_per_k_and_mole_of_atoms": 14.1, "zero_point_energy_mev_per_atom": 95.5}, "vibrations": {"method": "Our sums over the same harmonic r²SCAN+rVV10 modes and Allen–Feldman diffusivities of our DFT code, with the cells pooled. A participation ratio is 1 where all atoms share a mode's energy equally.", "known_error": "They weren't checked against measurements. In four cells of various glasses, VASP's wavenumbers agreed within about 5 cm⁻¹ (root mean square). So small a cell describes the lowest band poorly, and overstates a localised mode's participation ratio.", "columns": ["per cent of the modes", "their mean diffusivity in mm²/s", "per cent of the conductivity at 300 K", "their mean participation ratio at Γ", "per cent of the infrared intensity at Γ, by the Born charges of every cell"], "by_wavenumber_per_cm": {"0 to 100": [3.6, 1.033, 12.2, 0.19, 0.6], "100 to 200": [13.1, 0.628, 26.1, 0.29, 2.7], "200 to 300": [14.2, 0.549, 23.1, 0.41, 3.9], "300 to 400": [13.2, 0.477, 16.7, 0.47, 4.9], "400 to 500": [11.9, 0.379, 10.4, 0.43, 8.5], "500 to 600": [8.2, 0.293, 4.7, 0.36, 6.9], "600 to 700": [6.6, 0.223, 2.3, 0.28, 5.4], "700 to 800": [6.7, 0.172, 1.4, 0.23, 13.5], "800 to 900": [6.7, 0.175, 1.1, 0.19, 17.9], "900 to 1000": [7.3, 0.207, 1.1, 0.18, 19.0], "1000 to 1100": [5.2, 0.227, 0.7, 0.15, 10.4], "1100 to 1200": [2.7, 0.15, 0.2, 0.06, 5.1], "1200 to 1300": [0.5, 0.082, 0.0, 0.02, 1.3]}}, "dielectric_response": {"method": "Perturbation theory in r²SCAN+rVV10 by our DFT code, on a shifted 2×2×2 mesh, with the ions' part from the harmonic modes at Γ. One soft mode can dominate that part in a cell, so these are medians over every cell.", "known_error": "These weren't themselves checked against measurements. In 356 oxide cells both constants were a median 2% above those of a method in VASP, whose static constant erred by about 25% against measured oxides. That one was 1.6 to 1.8 times too high for five of nine films with much La or Zr, and only 0.4 to 0.6 of the four highest measured constants, those of Nb₂O₅, SrTa₂O₆, LaLuO₃ and a bismuth borate.", "electronic_dielectric_constant": 3.49, "static_dielectric_constant": 10.4, "mean_born_charges_e": {"Ca": 2.4, "N": -2.35, "O": -1.99, "Si": 3.08}}, "run_times": ["r²SCAN+rVV10 relaxation, perturbation theory with a field and Allen–Feldman sums in our DFT code, 6 runs (97 to 103 atoms): 363 to 444 s each on 16 vCPUs (AMD EPYC)."]}